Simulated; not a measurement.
{"formula": "CaMnGe2O7", "space_group": "C2", "property": "magnetocrystalline anisotropy and orbital moments", "method": {"name": "r²SCAN with spin–orbit coupling, in the projected form, by second variation", "program": "dft", "known_error": "On insulators with first-row d³ or high-spin d⁵ ions in our tests, it missed the measured anisotropy by up to 0.35 meV per magnetic atom. On eight of those in the DFT code, second variation missed by up to 0.13 meV, which was half of that crystal's measured value, and gave the wrong sign for one with a tiny anisotropy. r²SCAN has no unique form for spins that can tilt. On 60 random magnets with small cells, in the DFT code but with older PAW data and coarser k-meshes, the spin–orbit part in its multicollinear form, which we trust less, differed from the projected form's by a median of 21%, and had the other sign for 6. In the projected form, second variation came within 10% of self-consistent runs for 56 of the 58 of those that had both."}, "notes": ["These values belong to the calculated collinear order, which may well not be the real one, and another order would have others.", "The anisotropy is for 0 K, and includes the dipolar energy. We haven't tested the orbital moments against measurements.", "An element's sites are numbered as they come in the structure.", "The remaining notes are on the crystal's structure and ground state.", "In our tests on oxides, the gap in r²SCAN with a U missed measured ones by 0.5 eV on average, and was about as often too wide as too narrow.", "r²SCAN+U can choose the wrong magnetic order, or give one to a crystal that really has none."], "caution": "Some of these results are doubtful; see the notes after them.", "values": {"anisotropy_constant_MJ_per_m3": 0.016, "anisotropy_energy_meV_per_magnetic_atom": 0.013, "easy_axis": "[1 0 −0.20]", "hard_axis": "[0.21 0 1]", "direction_is_clear_of_the_known_error": false, "spin_magnetisation_T": 0.27, "orbital_moments_μB": {"spins along [1 0 −0.20]": {"Mn": -0.02, "O4": 0.0}, "spins along b": {"Mn": -0.017, "O4": 0.002}}}, "structure": {"cell": {"a": 6.794, "b": 8.246, "c": 4.703, "beta": 99.88}, "sites": [["Ca", "2a", 0, 0, 0], ["Mn", "2a", 0, 0.599, 0], ["Ge", "4c", 0.2238, 0.2663, 0.4265], ["O", "2b", 0, 0.1752, 0.5], ["O", "4c", 0.1113, 0.7757, 0.2464], ["O", "4c", 0.1796, 0.4443, 0.2268], ["O", "4c", 0.2081, 0.6077, 0.786]], "relaxed_in": "r²SCAN+U (U = 1.7 eV on Mn)", "starting_structure": "a calculated one from the Alexandria database"}, "ground_state": {"method": "r²SCAN+U", "program": "dft", "energy_above_hull_meV_per_atom": 84, "magnetic_order": "ferromagnetic", "kind_of_order_is_decided_in_this_method": false}, "notes_on_the_results": {"notes": ["Spin–orbit coupling is added to the collinear state by second variation. In r²SCAN the spin moments within atomic spheres are Mn 2.49 μB. This calculation leaves out the U, so its moments and gap differ from the ground state's. Without spin–orbit coupling, and on a rough k-mesh, the gap is about 1.8 eV.", "The easiest direction comes out as [1 0 −0.20]. Spins along b cost 0.0131 meV per magnetic atom more, and along [0.21 0 1], the hardest, 0.0306. The barrier between the first two is K = 0.0161 MJ/m³, to within about 0.0059 from the k-points and their smearing. K is less than semilocal functionals usually miss by in an insulator, so which direction is easier isn't settled.", "In meV per magnetic atom, the energy along b less that along [1 0 −0.20] is made of +0.0097 from spin–orbit coupling in second variation and +0.0033 from the dipolar fields between the atoms (without a sample's shape). Half the change in each element's spin–orbit energy is Ca +0.0004, Mn +0.0024, Ge +0.0076, O +0.0002. That splits what two elements cause together equally between them, and would add up to the first part if second order were exact.", "Orbital moments are means over a site's atoms, projected on orthogonalised (Löwdin) atomic orbitals, in second variation, and positive where parallel to the atom's spin.", "The anisotropy field 2|K|/M would be 0.151 T and the hardness 0.53, but no field, magnetic hardness or energy product is given as a value, since K's sign isn't settled.", "The dipolar part is summed over the spin density of the run without spin–orbit coupling. It leaves out each atom's field on itself, taking an atom to be all the points that lie nearest to it. With touching spheres as the atoms, it would be −0.0002 meV per magnetic atom, in place of +0.0033.", "In its projected form, r²SCAN sees the spin density only along the direction that is being tested, so a tilt of the spins away from that direction has no exchange field.", "The finest k-mesh has 600 points, with a smearing of 0.05 eV. The directions are compared by their free energies at that smearing. The PAW data and the cutoff, of 594 eV, are the defaults of the DFT code.", "The remaining notes are on the crystal's structure and ground state.", "The magnetic order is undecided, since the lowest states are too close to rank with confidence."]}, "run_times": {"this_property": ["r²SCAN single point (11 atoms, 75 k-points, spin-polarised): 25 s on 4 vCPUs (Intel Xeon).", "NumPy and SciPy, dipolar sum over the spin density: 8 s on 4 vCPUs (Intel Xeon).", "r²SCAN single point with force-theorem magnetic anisotropy, continued from the converged state (11 atoms, 75 k-points, 600-point k-mesh for the non-self-consistent bands, spin-polarised): 2.9 min on 4 vCPUs (Intel Xeon).", "Together these used 14 vCPU-minutes."]}}